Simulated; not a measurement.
{"formula": "YbRh6As4", "space_group": "P-6m2", "property": "magnetic moments under pressure", "method": {"name": "r²SCAN, from cells of slightly less and more volume with the shape and atoms relaxed, at 0 K", "program": "dft", "known_error": "In our tests of r²SCAN on three strongly magnetic metals, the net moment's fall with pressure was within 12% of the measured one in two of them, but three times too small in YFe₂, and in 29 crystals whose d ln m/d ln V was 1 or more, another meta-GGA found no magnetic order in half, and typically differed by a factor of two in the rest."}, "notes": ["The values leave out spin–orbit coupling.", "The remaining notes are on the crystal's structure and ground state.", "r²SCAN binds trivalent Yb too weakly, by about 0.6 eV for each Yb atom beyond its usual error, and divalent YbCl₂ by 0.4, in our tests against measurement. It also puts Yb's filled 4f levels too high, which narrows the gap of a compound of divalent Yb or closes it."], "caution": "The crystal's structure or ground state is in some doubt; see the notes after the results.", "structure": {"cell": {"a": 7.221, "c": 3.773}, "sites": [["Yb", "1a", 0, 0, 0], ["Rh", "3j", 0.5344, 0.4656, 0], ["Rh", "3k", 0.1992, 0.8008, 0.5], ["As", "1c", "1/3", "2/3", 0], ["As", "3k", 0.8122, 0.1878, 0.5]], "relaxed_in": "r²SCAN", "starting_structure": "a measured one from the Crystallography Open Database"}, "values": {"log_moment_slope_with_log_volume": null, "hydrostatic_bulk_modulus_GPa": 190}, "ground_state": {"method": "r²SCAN", "program": "dft", "energy_above_hull_meV_per_atom": 0, "magnetic_order": "ferromagnetic", "kind_of_order_is_decided_in_this_method": false}, "notes_on_the_results": {"notes": ["With 2% less and more volume (steps of 0.02 in ln V), and the shape and atoms relaxed, in the same magnetic order, the pressure changes by +3.98 and −3.60 GPa, which is a bulk modulus of 190 GPa. Each 1% of volume changes a by 0.31% and c by 0.37%.", "The moments are too weak for a slope, at 0.014 μB per atom. From the squeezed cell to the stretched one, the integral of the spin density's size is 0.013, 0.014 and 0.014 μB per atom.", "The remaining notes are on the crystal's structure and ground state.", "The magnetic order is undecided, since the lowest states are too close to rank with confidence. DFT often gives a metal weak moments that the real one lacks, so this one's may not be real.", "Spin–orbit coupling takes the ground state's density of states at the Fermi level from 0.74 to 1.11 per eV per atom. So large a change may come from a sharp peak, and is then unreliable."]}, "run_times": {"this_property": ["r²SCAN relaxation in a fixed cell, 5 runs (11 atoms, 637 k-points, spin-polarised): from 1.8 min (1 step) to 3.2 min (3 steps) on 16 vCPUs (AMD EPYC), summing to 12 min."]}}